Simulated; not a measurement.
{"formula": "Ni3PdPt12", "space_group": "P4/mmm", "property": "magnetic ground state among collinear orders", "method": {"name": "r²SCAN", "program": "dft", "known_error": "On metals of V to Ni other than oxides and halides in our tests, it told rightly whether a magnet has a net moment or is an antiferromagnet in 82 of 96, made strong magnets' net moments 14% too large on average, and gave moments to 13 of 22 that have no magnetic order. Its competing phases and elements may have used any of our builds. Put on one zero, their energies agreed within 0.13 meV per atom in nine of ten, but about one magnetic run in fifty ended in another state."}, "notes": ["The moments are spins alone, and a site's is that within a sphere whose radius is about 0.4 of its atom's shortest bond.", "A label such as Ni1 counts that element's sites, in the structure's order.", "The values with spin–orbit coupling rest on a further run, with no atom moved and the spins started along c. All the others leave it out.", "Plain r²SCAN's moments in the antiferromagnetic metals that we tested were about right where the measured ones are large, but 1 to 2 μB too high where those are about 2 μB or less. Plain r²SCAN also gives moments, small or large, to many metals that have no magnetic order."], "caution": "Some of these results are doubtful; see the notes after them.", "structure": {"cell": {"a": 3.871, "c": 15.498}, "sites": [["Ni", "1a", 0, 0, 0], ["Ni", "2g", 0, 0, 0.2472], ["Pd", "1b", 0, 0, 0.5], ["Pt", "1c", 0.5, 0.5, 0], ["Pt", "1d", 0.5, 0.5, 0.5], ["Pt", "2h", 0.5, 0.5, 0.2468], ["Pt", "4i", 0, 0.5, 0.124], ["Pt", "4i", 0, 0.5, 0.3693]], "relaxed_in": "r²SCAN", "starting_structure": "a calculated one from the Alexandria database"}, "values": {"magnetic_order": "antiferromagnetic", "kind_of_order_is_decided_in_this_method": false, "net_moment_μB_per_formula_unit": 0.0, "site_moments_μB": {"Ni1": [1.08, -1.08], "Ni2": [1.11, -1.11]}, "with_spin_orbit": {"sizes_of_spin_moments_μB": {"Ni": 1.06}}, "without_it_on_the_same_k_points": {"sizes_of_spin_moments_μB": {"Ni": 1.1}}, "list_of_orders": [{"order": "parallel spins", "energy_meV_per_magnetic_atom": 0}, {"order": "the ground state's order (spins opposed in all of the Ni1–Ni2 pairs at 3.83 Å, all of the Ni1–Ni1 pairs at 3.87 Å and all of the Ni2–Ni2 pairs at 7.84 Å)", "energy_meV_per_magnetic_atom": 6.5}, {"order": "spins opposed in all of the Ni1–Ni2 pairs at 3.83 Å, all of the Ni1–Ni1 pairs at 3.87 Å and none of the Ni2–Ni2 pairs at 7.84 Å", "energy_meV_per_magnetic_atom": 11.2}]}, "ground_state": {"method": "r²SCAN", "program": "dft", "energy_above_hull_meV_per_atom": 10}, "notes_on_the_results": {"notes": ["By their coarse meshes of k-points, the list's energies can be several meV off.", "The magnetic order is undecided, since the lowest states are too close to rank with confidence. One of them has a net moment of 5.6 μB per formula unit, and the values are for another. Spins are opposed in all of the Ni1–Ni2 pairs at 3.83 Å and in all of the Ni1–Ni1 pairs at 3.87 Å.", "This is the lowest state found from 15 collinear starts. The list's distances and energies, per Ni, are from rougher runs with fewer k-points, on the structure relaxed from parallel spins. With the full k-points, and relaxed only where that promised a gain, this state lies 1.7 meV per Ni below parallel spins. Relaxing this order promised next to no gain, so its structure is the one to which the parallel start relaxed. The list leaves out further states, from +14.9 up."]}}